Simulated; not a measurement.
{"formula": "FrYSiS4", "space_group": "P2_12_12_1", "property": "relaxed structure and formation energy", "method": {"name": "r²SCAN+rVV10", "program": "dft", "known_error": "On compounds with a large volume per atom in our tests, it missed measured formation enthalpies by 0.06 eV per atom and volumes by 1.7% on average."}, "notes": ["The values with spin–orbit coupling rest on a further run, with no atom moved. All the others leave it out.", "The hull is built from a list of measured and predicted phases of these elements, in the same method. Most of those were relaxed by a learned potential and then loosely by DFT, which in a few left the potential's cell as it was.", "A label such as S1 counts that element's sites, in the structure's order.", "Nearly all the compounds of Fr from which the hull is built are copies of like elements' compounds, so a missing competing phase is likelier than usual.", "Francium has no stable isotope, so this crystal is radioactive.", "The gap in r²SCAN+rVV10 is typically 20 to 30% too narrow, by our tests."], "structure": {"cell": {"a": 6.313, "b": 6.692, "c": 17.888}, "sites": [["Fr", "4a", -0.0051, 0.0109, 0.4689], ["Y", "4a", 0.208, 0.0173, 0.7286], ["Si", "4a", 0.2105, 0.5213, 0.3318], ["S", "4a", 0.0553, 0.0161, 0.0978], ["S", "4a", 0.0663, 0.2466, 0.8523], ["S", "4a", 0.1036, 0.7435, 0.8431], ["S", "4a", 0.1092, 0.575, 0.2206]], "relaxed_in": "r²SCAN+rVV10", "before_relaxation": {"source": "a guess, made by putting other elements into another crystal's structure, with its cell estimated from like compounds, by learned potentials and a fit to DFT's volumes", "space_group": "P2_12_12_1", "cell": {"a": 6.42, "b": 6.758, "c": 17.994}, "sites": [["Fr", "4a", 0.0094, 0.0069, 0.4685], ["Y", "4a", 0.2097, 0.0215, 0.7285], ["Si", "4a", 0.2109, 0.5157, 0.3317], ["S", "4a", 0.0526, 0.0112, 0.0974], ["S", "4a", 0.0673, 0.2524, 0.8519], ["S", "4a", 0.1028, 0.7475, 0.8428], ["S", "4a", 0.1084, 0.5693, 0.2202]]}}, "values": {"formation_energy_eV_per_atom": -1.671, "energy_above_hull_meV_per_atom": 0, "band_gap_eV": 3.23, "gap_is_direct": false, "least_direct_gap_eV": 3.26, "density_g_per_cm3": 4.12, "volume_Å3_per_atom": 26.99, "magnetic_order": "none", "formation_energy_with_spin_orbit_eV_per_atom": -1.672, "band_gap_with_spin_orbit_eV": 3.21, "least_direct_gap_with_spin_orbit_eV": 3.25, "dimensions_of_bonding": 3, "is_polar": false, "nearest_neighbours_Å": {"Si–S": 2.1, "Y–S": 2.76, "Fr–S": 3.48}, "neighbours": {"Fr": "10 S at 3.48 to 4.46 Å and 3 Si (1 at 4.00, 1 at 4.31 and 1 at 4.42 Å) [1 more S at 4.69 Å]", "Y": "7 S at 2.76 to 2.97 Å", "Si": "4 S at 2.10 to 2.14 Å [SiS₄ tetrahedron, angles 103 to 116°]", "S1": "1 Si at 2.10 Å, 1 Y at 2.79 Å and 4 Fr (3 at 3.53 to 3.66 and 1 at 4.17 Å)", "S2": "1 Si at 2.13 Å, 2 Y at 2.84 and 2.89 Å and 3 Fr (1 at 3.68, 1 at 3.87 and 1 at 4.46 Å)", "S3": "1 Si at 2.14 Å, 2 Y at 2.79 and 2.83 Å and 2 Fr at 3.76 and 3.77 Å", "S4": "1 Si at 2.12 Å, 2 Y at 2.76 and 2.97 Å and 1 Fr at 3.48 Å"}, "shortest_distances_of_other_pairs_Å": {"Y–Si": 3.33}, "lowest_mixture_of_other_formulas": [{"formula": "Fr2SiS3", "space_group": "C2/m", "share_of_atoms": 0.429, "formation_energy_eV_per_atom": -1.306, "structure_is_by_analogy": true}, {"formula": "Y12Si5S28", "space_group": "P1", "share_of_atoms": 0.402, "formation_energy_eV_per_atom": -1.879, "structure_is_from": "the Materials Project"}, {"formula": "Y4Si3S12", "space_group": "P2_1/c", "share_of_atoms": 0.17, "formation_energy_eV_per_atom": -1.646, "structure_is_by_analogy": true}], "energy_above_that_mixture_meV_per_atom": -78}, "notes_on_the_results": {"notes": ["DFT reaches this structure both by itself and after a learned potential has taken the relaxation's first steps. No distortion of lower symmetry was looked for, except any that an order of spins or orbitals brings, so the crystal may be unstable against one.", "Through its 7 S, Y shares edges with 2 Y and 3 Si, and corners with 2 Y and 1 Si. Through its 4 S, Si shares edges with 3 Y, and a corner with 1 Y. That count leaves out Fr.", "The formation energy is relative to bcc Fr (a calculated form, as the solid has never been made), hcp Y (ferromagnetic in r²SCAN+rVV10, unlike the real metal; the moments lower that metal by about 40 meV per Y atom), diamond Si and orthorhombic S₈.", "Another structure of this formula, one built by analogy with a form of CsCeSiS₄, in space group Pnma, lies 9 meV per atom above the crystal.", "The relaxed crystal is itself among the listed phases, one built by analogy with a form of CsDySiS₄.", "No moments survive from a start with parallel spins.", "The band gap is indirect, from a point near k = (0.33, 0, 0) to the zone-boundary point k = (0.5, 0, 0.5). At their nearest, the two edges' k-points lie 0.24 Å⁻¹ apart. The least direct gap lies at a point near k = (0.44, 0, 0.33). Here k is in the reciprocal axes of the conventional cell."]}, "run_times": {"relaxation_and_ground_state": ["The learned potential PET-MAD, first guess at the structure, which DFT may not use (28 atoms): 15 s on 4 vCPUs (AMD EPYC).", "r²SCAN+rVV10 single point, 3 runs (28 atoms): from 43 s (60 k-points) to 83 s (12 k-points, spin-polarised) on 16 vCPUs (Intel Xeon), summing to 3.0 min.", "r²SCAN+rVV10 single point (28 atoms, 12 k-points): 66 s on 4 vCPUs (Intel Xeon).", "r²SCAN+rVV10 relaxation, 2 runs (28 atoms, 12 k-points): 1.8 min (12 steps) and 3.1 min (6 steps) on 16 vCPUs.", "r²SCAN+rVV10 single point with band energies, 2 runs (28 atoms, 12 k-points): 47 s (bands at 13 k-points) and 77 s (bands at 33 k-points) on 16 vCPUs (Intel Xeon).", "r²SCAN+rVV10+SOC single point with band energies (28 atoms, 12 k-points, bands at 14 k-points): 7.3 min on 16 vCPUs (Intel Xeon).", "Together these used 4.7 vCPU-hours."]}}